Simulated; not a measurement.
{"material": "amorphous Si₀.₇Sc₀.₃O₁.₈₅ on GaN", "family": "amorphous insulators on GaN and silicon carbide", "design": {"channel": "GaN", "host": "Si", "guest": "Sc", "share": 0.3, "nitrogen": 0}, "what": "one cell of amorphous Si₀.₇Sc₀.₃O₁.₈₅", "formula": "Sc12O74Si28", "method": "Quenched from the melt with the learned potential PET-MAD, which also gave the vibrations, and relaxed with its cell in r²SCAN (our DFT code). The gap with vibrations is from one snapshot, so its difference from the gap at rest is noisy. A gap is at Γ. It passes over one filled level for every 20 anions, and up to as many empty ones that are spread over fewer than ten atoms. The optical permittivity is from r²SCAN in VASP.", "check_against_measurements": {"summary": "Barriers for holes were compared with 18 photoemission values from three groups, mostly of simple oxides on GaN. A change of insulator within one group's values was 0.63 eV off, against 1.03 eV for predicting no change, but among the metal oxides alone it was hardly better than predicting no change. Barriers for electrons failed the same check (1.6 eV off, no better than no change), and oxynitrides, the interface's own dipole and the other properties are unchecked.", "properties": {"barrier for holes": {"bar": "missed, with an error in a change of 0.63 eV, where 0.5 was allowed and predicting no change gives 1.03", "least_change_taken_as_resolved": "0.65 eV"}}, "failed": {"barrier for electrons": "an error in a change of 1.63 eV, against a bar of 0.50 and 1.60 for predicting no change"}}, "known_limit": "Against 12 measured cases on GaN and SiC, ten of this method's conduction edges were within about 0.8 eV, as often high as low. MgO's was about 3 eV too low, and that of an oxide of Al and Ti 1.5 eV too high. So a change in the barrier for electrons between insulators was no better than predicting none.", "caveats": ["By our own rule, a cell is partly crystallised if its cations' strongest Bragg peak is over half a perfect crystal's. Glassy ones have 0.15 to 0.4 of it, and some lie between.", "The hybrid's gaps of these glasses can miss those of real films by about 2 eV either way. Silica's is 9.9 eV against a measured 8.9 (Afanas'ev and Stesmans, 2000), and MgO's barriers on GaN are 2.3 eV for holes and 0.1 for electrons, against a measured 1.2 and 2.8 (Supardan and colleagues, 2019)."], "quench_ps": 13.8, "partly_crystallised": false, "density_g_cm3": 2.416, "optical_permittivity_zz": 2.448, "gap_ev": {"r2scan": 5.093, "hse06": 6.424, "dielectric_dependent_pbe0": 8.976, "dielectric_dependent_pbe0_with_vibrations": 8.424}, "cations": {"Sc": {"anions_around": 5.333, "median_bond_angstrom": 2.08}, "Si": {"anions_around": 4.0, "median_bond_angstrom": 1.625}}, "largest_force_left_ev_angstrom": 0.047, "structure_from_learned_potential": {"lattice_angstrom": [[12.033, 0.0, 0.0], [0.0, 12.033, 0.0], [0.0, 0.0, 12.033]], "sites_fractional": [["O", 0.0123, 0.7265, 0.42], ["O", 0.3444, 0.3624, 0.1048], ["O", 0.0349, 0.1804, 0.4634], ["Si", 0.8576, 0.9098, 0.1885], ["Sc", 0.1416, 0.0774, 0.9921], ["O", 0.916, 0.0308, 0.6833], ["O", 0.4382, 0.1734, 0.0552], ["Si", 0.4496, 0.9107, 0.8292], ["Si", 0.1869, 0.8509, 0.157], ["O", 0.3703, 0.2524, 0.4617], ["Sc", 0.9939, 0.5503, 0.8828], ["O", 0.3633, 0.9341, 0.7291], ["O", 0.7469, 0.4748, 0.5931], ["Sc", 0.0218, 0.5647, 0.3698], ["Si", 0.2755, 0.4938, 0.8276], ["Sc", 0.5165, 0.3275, 0.7775], ["Si", 0.6668, 0.515, 0.6951], ["O", 0.937, 0.9153, 0.302], ["Si", 0.7518, 0.9065, 0.5341], ["O", 0.2084, 0.0087, 0.8635], ["O", 0.2886, 0.5176, 0.9615], ["O", 0.3741, 0.6638, 0.2875], ["Si", 0.4086, 0.8213, 0.0541], ["Si", 0.9021, 0.1164, 0.0217], ["O", 0.9602, 0.598, 0.2269], ["O", 0.9558, 0.3884, 0.9484], ["O", 0.9947, 0.2061, 0.0668], ["Sc", 0.4077, 0.5949, 0.6196], ["O", 0.6667, 0.4216, 0.7949], ["Si", 0.8803, 0.4557, 0.6065], ["O", 0.8694, 0.8385, 0.5083], ["O", 0.9086, 0.4514, 0.7375], ["O", 0.7241, 0.0194, 0.8468], ["O", 0.1437, 0.3356, 0.5792], ["O", 0.2871, 0.1555, 0.7181], ["Si", 0.0547, 0.3109, 0.9971], ["Si", 0.4084, 0.1563, 0.3708], ["O", 0.234, 0.5515, 0.1653], ["O", 0.8243, 0.5752, 0.9072], ["O", 0.3456, 0.3778, 0.7985], ["O", 0.454, 0.0296, 0.8934], ["O", 0.3706, 0.4454, 0.5441], ["O", 0.5377, 0.5168, 0.6676], ["Si", 0.8038, 0.6751, 0.8214], ["O", 0.1248, 0.7635, 0.6207], ["O", 0.493, 0.7367, 0.1164], ["O", 0.1934, 0.5723, 0.3892], ["O", 0.325, 0.0527, 0.3863], ["O", 0.7873, 0.1798, 0.991], ["O", 0.7495, 0.0215, 0.4692], ["Si", 0.2479, 0.4562, 0.0723], ["Si", 0.1689, 0.8714, 0.5597], ["O", 0.4716, 0.7122, 0.5235], ["O", 0.0696, 0.3932, 0.3943], ["Si", 0.4968, 0.6573, 0.2249], ["O", 0.3369, 0.4451, 0.3183], ["O", 0.4208, 0.816, 0.9204], ["O", 0.7328, 0.9311, 0.2317], ["O", 0.0181, 0.6435, 0.0139], ["Sc", 0.6395, 0.9913, 0.3507], ["Si", 0.9704, 0.8516, 0.4119], ["O", 0.5689, 0.877, 0.7816], ["Sc", 0.0364, 0.0734, 0.5827], ["O", 0.0974, 0.7567, 0.1897], ["O", 0.1439, 0.4649, 0.8087], ["O", 0.5345, 0.1172, 0.3655], ["O", 0.7635, 0.7996, 0.8596], ["O", 0.5393, 0.3769, 0.4113], ["O", 0.253, 0.8864, 0.2714], ["O", 0.1339, 0.2471, 0.9098], ["O", 0.5263, 0.531, 0.1957], ["O", 0.9151, 0.3419, 0.545], ["Si", 0.9388, 0.1259, 0.775], ["Si", 0.7008, 0.8983, 0.792], ["Si", 0.0355, 0.3083, 0.4959], ["Si", 0.2825, 0.5667, 0.2885], ["O", 0.6076, 0.2166, 0.8656], ["O", 0.5183, 0.2901, 0.6228], ["Sc", 0.9726, 0.7087, 0.6037], ["Si", 0.3289, 0.9185, 0.3745], ["O", 0.3183, 0.596, 0.7534], ["Sc", 0.8182, 0.3651, 0.8502], ["O", 0.1785, 0.9818, 0.6404], ["Sc", 0.4805, 0.3921, 0.2625], ["O", 0.9631, 0.0753, 0.9047], ["O", 0.0654, 0.9255, 0.4802], ["O", 0.927, 0.6858, 0.7601], ["Sc", 0.2348, 0.4045, 0.4523], ["Si", 0.4622, 0.3443, 0.5162], ["O", 0.0535, 0.1767, 0.7183], ["Si", 0.9886, 0.6936, 0.1348], ["O", 0.9483, 0.5551, 0.5405], ["O", 0.3875, 0.2274, 0.2544], ["O", 0.8892, 0.7911, 0.1318], ["O", 0.4395, 0.949, 0.0958], ["O", 0.2257, 0.165, 0.107], ["O", 0.8889, 0.0145, 0.106], ["O", 0.71, 0.6379, 0.73], ["Si", 0.534, 0.7759, 0.4286], ["O", 0.1299, 0.3929, 0.0724], ["O", 0.5779, 0.7063, 0.3215], ["O", 0.1314, 0.9519, 0.0934], ["Si", 0.4849, 0.0527, 0.0221], ["Si", 0.3375, 0.2267, 0.1259], ["Sc", 0.1865, 0.2846, 0.7499], ["O", 0.6179, 0.0614, 0.029], ["O", 0.7392, 0.8928, 0.6639], ["O", 0.278, 0.8594, 0.4848], ["Si", 0.263, 0.0275, 0.7445], ["O", 0.6457, 0.8454, 0.4679], ["O", 0.2833, 0.7911, 0.0835], ["O", 0.4622, 0.8824, 0.3732], ["O", 0.8479, 0.2221, 0.7851], ["Si", 0.6805, 0.1225, 0.9245]]}, "structure_after_r2scan": {"lattice_angstrom": [[12.104, 0.338, -0.002], [0.338, 11.827, 0.08], [-0.002, 0.08, 12.061]], "sites_fractional": [["O", 0.0097, 0.7299, 0.4153], ["O", 0.3485, 0.3532, 0.106], ["O", 0.0391, 0.1806, 0.4637], ["Si", 0.859, 0.9188, 0.1864], ["Sc", 0.1402, 0.0739, 0.9811], ["O", 0.917, 0.0366, 0.6843], ["O", 0.4613, 0.1648, 0.1015], ["Si", 0.453, 0.9223, 0.8442], ["Si", 0.195, 0.8533, 0.1549], ["O", 0.3645, 0.2455, 0.4697], ["Sc", 0.996, 0.5609, 0.8757], ["O", 0.3671, 0.9309, 0.7423], ["O", 0.742, 0.4853, 0.595], ["Sc", 0.0229, 0.5668, 0.3643], ["Si", 0.2711, 0.495, 0.8243], ["Sc", 0.5161, 0.3407, 0.7741], ["Si", 0.661, 0.5221, 0.6985], ["O", 0.9359, 0.9273, 0.3001], ["Si", 0.7436, 0.9111, 0.529], ["O", 0.1905, 0.9944, 0.8519], ["O", 0.2855, 0.5117, 0.9584], ["O", 0.3785, 0.6533, 0.2903], ["Si", 0.4278, 0.8157, 0.0623], ["Si", 0.901, 0.1279, 0.021], ["O", 0.9727, 0.6009, 0.2175], ["O", 0.9609, 0.4034, 0.9501], ["O", 0.9933, 0.2135, 0.0658], ["Sc", 0.4003, 0.5931, 0.617], ["O", 0.6697, 0.428, 0.7988], ["Si", 0.8762, 0.4628, 0.6038], ["O", 0.8692, 0.852, 0.5056], ["O", 0.9095, 0.459, 0.7331], ["O", 0.7386, 0.0375, 0.8386], ["O", 0.142, 0.3367, 0.5778], ["O", 0.2785, 0.1478, 0.7166], ["Si", 0.0565, 0.3161, 0.9978], ["Si", 0.3877, 0.1471, 0.375], ["O", 0.2401, 0.5495, 0.163], ["O", 0.8234, 0.5803, 0.9026], ["O", 0.3412, 0.376, 0.7924], ["O", 0.4339, 0.0359, 0.9199], ["O", 0.3689, 0.4426, 0.5429], ["O", 0.5314, 0.5118, 0.6751], ["Si", 0.7952, 0.6825, 0.8167], ["O", 0.1213, 0.7552, 0.6186], ["O", 0.5032, 0.7163, 0.1228], ["O", 0.1942, 0.5699, 0.3845], ["O", 0.3188, 0.0393, 0.4088], ["O", 0.7825, 0.1933, 0.9908], ["O", 0.7239, 0.0255, 0.4603], ["Si", 0.2505, 0.4516, 0.0716], ["Si", 0.1681, 0.8606, 0.5562], ["O", 0.4829, 0.7052, 0.5317], ["O", 0.0706, 0.3943, 0.3918], ["Si", 0.5032, 0.6379, 0.2334], ["O", 0.3411, 0.4351, 0.3182], ["O", 0.4473, 0.8152, 0.9292], ["O", 0.7325, 0.9327, 0.2273], ["O", 0.025, 0.6519, 0.0053], ["Sc", 0.6255, 0.9845, 0.3395], ["Si", 0.9694, 0.8597, 0.4094], ["O", 0.5727, 0.9158, 0.79], ["Sc", 0.0387, 0.0736, 0.5851], ["O", 0.111, 0.7551, 0.182], ["O", 0.1406, 0.4727, 0.8045], ["O", 0.514, 0.1146, 0.3466], ["O", 0.7601, 0.8103, 0.8578], ["O", 0.5365, 0.3577, 0.4131], ["O", 0.256, 0.8871, 0.2714], ["O", 0.1289, 0.2488, 0.9057], ["O", 0.5326, 0.5077, 0.206], ["O", 0.9145, 0.347, 0.542], ["Si", 0.9366, 0.134, 0.7741], ["Si", 0.7044, 0.9176, 0.7892], ["Si", 0.0361, 0.3108, 0.4945], ["Si", 0.2863, 0.5605, 0.2868], ["O", 0.5947, 0.2235, 0.871], ["O", 0.5174, 0.2813, 0.6269], ["Sc", 0.9682, 0.7124, 0.598], ["Si", 0.328, 0.9057, 0.379], ["O", 0.3132, 0.5991, 0.7521], ["Sc", 0.8231, 0.3837, 0.8547], ["O", 0.1838, 0.9715, 0.6338], ["Sc", 0.4837, 0.3672, 0.2627], ["O", 0.962, 0.0831, 0.9051], ["O", 0.0661, 0.9248, 0.4779], ["O", 0.9151, 0.6915, 0.7512], ["Sc", 0.2359, 0.3991, 0.4495], ["Si", 0.4596, 0.3332, 0.5184], ["O", 0.0499, 0.1805, 0.7163], ["Si", 0.0008, 0.6996, 0.1282], ["O", 0.9396, 0.5616, 0.5343], ["O", 0.336, 0.2162, 0.2669], ["O", 0.9, 0.801, 0.1291], ["O", 0.4683, 0.9369, 0.1118], ["O", 0.2457, 0.1522, 0.0745], ["O", 0.8862, 0.0265, 0.1068], ["O", 0.6954, 0.6476, 0.7337], ["Si", 0.5419, 0.7639, 0.4327], ["O", 0.1359, 0.3877, 0.0753], ["O", 0.5826, 0.6861, 0.3291], ["O", 0.1301, 0.9566, 0.0949], ["Si", 0.4964, 0.0484, 0.0382], ["Si", 0.3373, 0.2164, 0.1311], ["Sc", 0.182, 0.2847, 0.7469], ["O", 0.6271, 0.0534, 0.018], ["O", 0.7343, 0.9016, 0.6594], ["O", 0.2764, 0.8351, 0.4819], ["Si", 0.2575, 0.0183, 0.7419], ["O", 0.6513, 0.8345, 0.4645], ["O", 0.299, 0.8011, 0.0828], ["O", 0.4629, 0.8706, 0.3744], ["O", 0.8471, 0.2369, 0.7867], ["Si", 0.6821, 0.1322, 0.9223]]}, "run_times": ["r²SCAN and HSE06 on the channel's crystal in our DFT code (4 atoms): 11 s on 16 vCPUs (Intel Xeon).", "melt, quench and vibrations of the glass with PET-MAD, 6 runs (114 atoms): 978 to 2,525 s each on 4 vCPUs (AMD EPYC, Intel Xeon).", "r²SCAN relaxation of the glass in our DFT code, 6 runs (114 atoms): 125 to 663 s each on 16 vCPUs (AMD EPYC, Intel Xeon).", "levels of the glass in our DFT code, once with HSE06 and twice with dielectric-dependent PBE0, 6 runs (114 atoms): 268 to 544 s each on 16 vCPUs (AMD EPYC, Intel Xeon).", "melt and quench of the insulator on the channel with PET-MAD, 10 runs (291 atoms): 796 to 1,895 s each on 16 vCPUs (AMD EPYC, Intel Xeon).", "r²SCAN relaxation of the stack in our DFT code, 10 runs (381 atoms): 300 to 758 s each on 16 vCPUs (AMD EPYC)."]}